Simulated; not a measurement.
{"formula": "C14H12ClNO3S", "space_group": "P-1", "property": "refractive index and optical absorption", "method": {"name": "r²SCAN+rVV10 by independent particles, moved to HSE06's gap, without excitons, local fields, phonons or spin–orbit coupling", "program": "dft", "known_error": "In our tests on three crystals of molecules or rare-gas atoms the refractive index was 6 to 9% too high, partly because their relaxed cells are denser than the measured ones."}, "notes": ["Local fields, which are strong in a molecule or a molecular ion, would lower the index most along its bonds, and can halve the birefringence, though they hardly changed a carbonate's.", "The onsets rest on HSE06's gap, which is too narrow in such crystals, and leave out excitons, which lower a real edge and so take back much of that error, or reverse it. In our two tests, that gap lay 0.3 and 0.4 eV above the measured edge of absorption.", "Coordinates of k are in the reciprocal axes of the conventional cell.", "The remaining notes are on the crystal's structure and ground state.", "In a crystal of molecules, the gap in r²SCAN+rVV10 was typically 35 to 45% narrower than by G₀W₀ in our tests."], "values": {"refractive_index_at_long_wavelengths": 1.77, "electronic_permittivity": 3.15, "refractive_index_at_589_nm": 1.82, "refractive_index_at_589_nm_by_polarisation": {"at 40° from c": 1.67, "at 43° from b": 1.85, "at 39° from a": 1.92}, "birefringence_at_long_wavelengths": 0.227, "birefringence_at_589_nm": 0.259, "abbe_number": 24, "onset_of_direct_absorption_at_1_per_μm_eV": 4.54, "onset_above_band_gap_eV": 0.03, "onset_of_direct_absorption_at_10_per_μm_eV": 4.76, "direct_absorption_at_589_nm_per_μm": 0, "efficiency_of_an_ideal_solar_cell_0.5_μm_thick_by_direct_absorption_percent": 0.0}, "structure": {"cell": {"a": 6.366, "b": 10.245, "c": 10.66, "alpha": 80.34, "beta": 72.52, "gamma": 83.87}, "sites": [["C", "2i", 0.0075, 0.1699, 0.0239], ["C", "2i", -0.0167, 0.5103, 0.7368], ["C", "2i", 0, 0.3898, 0.8344], ["C", "2i", 0.1548, 0.7054, 0.1389], ["C", "2i", 0.1508, 0.8159, 0.0443], ["C", "2i", 0.1579, 0.2664, 0.9989], ["C", "2i", 0.1575, 0.3783, 0.9041], ["C", "2i", 0.1724, 0.8963, 0.599], ["C", "2i", 0.2432, 0.9916, 0.6532], ["C", "2i", 0.2954, 0.7764, 0.5836], ["C", "2i", 0.3142, 0.4842, 0.8847], ["C", "2i", 0.4333, 0.9621, 0.6937], ["C", "2i", 0.4454, 0.1585, 0.3198], ["C", "2i", 0.4867, 0.7482, 0.6231], ["H", "2i", -0.0122, 0.9163, 0.9024], ["H", "2i", 0.0232, 0.9143, 0.5685], ["H", "2i", 0.1518, 0.0866, 0.6645], ["H", "2i", 0.2767, 0.6919, 0.1931], ["H", "2i", 0.2706, 0.8902, 0.0232], ["H", "2i", 0.2766, 0.2572, 0.0551], ["H", "2i", 0.2356, 0.5836, 0.8715], ["H", "2i", 0.2982, 0.4578, 0.6191], ["H", "2i", 0.2993, 0.1808, 0.2865], ["H", "2i", 0.3732, 0.4751, 0.9718], ["H", "2i", 0.4167, 0.3449, 0.3889], ["H", "2i", 0.458, 0.4767, 0.7987], ["O", "2i", 0.0167, 0.7056, 0.4752], ["O", "2i", 0.1765, 0.4112, 0.2483], ["O", "2i", 0.4036, 0.6117, 0.4097], ["N", "2i", 0.1664, 0.5252, 0.6263], ["S", "2i", 0.214, 0.6571, 0.5098], ["Cl", "2i", 0.523, 0.0777, 0.7643]], "relaxed_in": "r²SCAN+rVV10", "starting_structure": "a measured one from the Crystallography Open Database"}, "ground_state": {"method": "r²SCAN+rVV10", "program": "dft", "energy_above_hull_meV_per_atom": 258, "magnetic_order": "none"}, "notes_on_the_results": {"notes": ["Every transition is moved up by 0.76 eV, which makes the least direct gap 4.52 eV, as in HSE06. That is also its band gap, to within 0.02 eV.", "The transition across r²SCAN+rVV10's least direct gap, at the zone-boundary point k = (0.5, 0, 0), is weak: its Kane energy 2|p|²/m is 0.13 eV, as a mean over polarisations. The first transition at that point whose mean Kane energy is 1 eV or more lies 0.53 eV higher.", "Some polarisation reaches 1 per μm at 4.52 eV, and at 4.72 eV all of them do, a spread of 0.20 eV. The first polarisation lies at 42° from b and the last at 55° from c, 80° apart.", "Up to 12 eV, the mean ε₂, smoothed by 0.1 eV, has peaks of 5.1 at 5.3 eV, 5.1 at 6.0 eV, 0.97 at 7.9 eV and 3.1 at 10.6 eV.", "The remaining notes are on the crystal's structure and ground state.", "Its volume ends 7% smaller than in the measured structure from which it began. The calculation leaves out thermal and zero-point expansion."]}, "run_times": {"this_property": ["HSE06 single point with band energies (64 atoms, 12 k-points, bands at 6 k-points): 19 s on 32 vCPUs (AMD EPYC).", "r²SCAN+rVV10 single point with independent-particle optics (64 atoms, 36 k-points, 261 bands, k·p interpolation between the k-points): 44 s on 16 vCPUs (AMD EPYC).", "r²SCAN+rVV10 single point with independent-particle optics (64 atoms, 36 k-points, 1 k-point for the optics, 98 empty bands): 52 s on 16 vCPUs (Intel Xeon).", "Together these used 36 vCPU-minutes."]}}